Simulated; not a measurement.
{"formula": "Mg2ZnS3", "space_group": "Cc", "property": "point defect", "of": {"defect": "F on S's site", "site": ["S", "4a", 0.3795, 0.2439, 0.6211]}, "method": {"name": "HSE06 supercell at one k-point, with the atoms held where r²SCAN left them after a search in PBEsol, and corrected for its size", "program": "VASP 6.6.1, with our DFT code for the band gap and the permittivities, and pydefect 0.10.1 for the correction"}, "notes": ["Charges from +1 to −1 were calculated, in a supercell of 48 atoms whose images lie 10.4 Å apart. There, at one mean-value k-point, away from Γ, VASP relaxed 14 defect structures with PBEsol, and then, with r²SCAN, the best at each charge that the defect held. A relaxation stops, often at its first step in the second functional, once it is predicted to gain under 4 meV more in the first or 8 meV in the second, and that gain is counted. One that runs out of steps may have up to 50 meV left. The size correction (after Kumagai and Oba) uses a static permittivity of 7.0. Of three sites it is on the one that is lowest at a charge of +1, by 0.00 and 0.06 eV in PBEsol. Its other charges were started only there, and on another site its levels may differ.", "Only the nearest neighbours are listed, so longer bonds may be left out.", "The remaining notes are on the crystal's structure and ground state.", "The gap in r²SCAN is typically 20 to 30% too narrow, by our tests."], "caution": "Some of these results are doubtful; see the notes after them.", "values": {"host_band_gap_eV": 4.1, "stable_charges": [1, -1], "further_charges_may_be_stable": true, "transition_levels": [{"charges": "+1/-1", "above_valence_band_eV": 3.31, "below_conduction_band_eV": 0.79}]}, "structure": {"cell": {"a": 6.821, "b": 11.833, "c": 6.811, "beta": 109.32}, "sites": [["Mg", "4a", 0, 0.0836, 0], ["Mg", "4a", 0.001, 0.2529, 0.5003], ["Zn", "4a", 0.0017, 0.4187, 0.0016], ["S", "4a", 0.3662, 0.4156, 0.1202], ["S", "4a", 0.3795, 0.2439, 0.6211], ["S", "4a", 0.3816, 0.0777, 0.1346]], "relaxed_in": "r²SCAN", "starting_structure": "a calculated one from the Alexandria database"}, "ground_state": {"method": "r²SCAN", "program": "our DFT code", "energy_above_hull_meV_per_atom": 31, "magnetic_order": "none"}, "notes_on_the_results": {"notes": ["VASP then ran HSE06 on three of the defect's structures and on the perfect cell, with the atoms held. Those are the states that were stable in r²SCAN or might become so, and the hybrid hasn't tested any other charge. The valence-band top is the perfect cell's highest level, moved by r²SCAN's step from its k-point to the true top, and the gap of 4.1 eV is HSE06's by our DFT code.", "As the Fermi level rises through the gap, the defect's charge goes from +1 to −1. (+1/−1) lies 3.31 eV above the valence-band top and 0.79 eV below the conduction-band bottom. It takes more than one electron at once, but there the charge 0 lies 0.02 eV higher, so near that a negative U isn't shown.", "Counting from the valence-band top, the study from r²SCAN's energies, in the same gap, has (+1/0) at 3.27 eV; (0/−1) at 3.28 eV.", "At a charge of +1, it has 3 Mg at 2.11 Å, where S had 1 Zn at 2.35 Å and 3 Mg at 2.44 Å (of which 1 Zn is now 3.63 Å away), and lies 0.6 Å off the site. At a charge of −1, it has 3 Mg at 1.98 to 2.11 Å, where S had 1 Zn at 2.35 Å and 3 Mg at 2.44 Å (of which 1 Zn is now 3.07 Å away), and lies 1.2 Å off the site.", "HSE06 often makes so wide a gap too narrow, by a few tenths of an eV or, in the widest, by over 2 eV, so levels may lie further from one edge or both than is given, and one just inside the true gap may be missed."], "on_the_method": {"known_error": "Twenty donors' levels were 0.13 eV from measured ones on average, but the eight deeper than 0.1 eV were 0.3 off and the worst 1.2."}}, "run_times": {"this_property": ["Our DFT code, r²SCAN single point (12 atoms, 36 k-points): 10 s on 4 vCPUs (Intel Xeon Platinum 8488C).", "Our DFT code, HSE06 single point with band energies (12 atoms, 3×3×3 k-mesh, bands at 2 k-points): 57 s on 16 vCPUs (AMD EPYC).", "Our DFT code, r²SCAN single point with band energies (12 atoms, 80 k-points, bands at 4 k-points): 16 s on 4 vCPUs (Intel Xeon 6975P-C).", "Our DFT code, r²SCAN DFPT Γ-point phonons, permittivity and Born charges with their ground state (12 atoms, 36 k-points, further k-points of its own for the field's response): 44 s on 16 vCPUs (AMD EPYC).", "pydefect, finite-size charge corrections, 15 runs: 2 to 4 s each on 4 vCPUs (AMD EPYC), summing to 35 s.", "Its runs, timed or not, include those on the perfect crystal, and the semilocal search for the defect's structures."]}}